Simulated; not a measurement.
{"formula": "ZnFe2O4", "space_group": "R3m", "property": "magnetic ground state among collinear orders", "method": {"name": "r²SCAN+U (U = 2.5 eV on Fe)", "program": "dft", "known_error": "On oxides and halides with a U in our tests, it told rightly whether a magnet has a net moment or is an antiferromagnet in 158 of 184, missed measured ordered moments by 0.3 μB on average, and gave an order to 10 of 11 that really have none. Its competing phases and elements may have used any of our builds. Put on one zero, their energies agreed within 0.13 meV per atom in nine of ten, but about one magnetic run in fifty ended in another state."}, "notes": ["The moments are spins alone, and a site's is that within a sphere whose radius is about 0.4 of its atom's shortest bond.", "A label such as Fe1 counts that element's sites, in the structure's order.", "In our tests on oxides, the gap in r²SCAN with a U missed measured ones by 0.5 eV on average, and was about as often too wide as too narrow."], "caution": "Some of these results are doubtful; see the notes after them.", "values": {"magnetic_order": "ferrimagnetic", "kind_of_order_is_decided_in_this_method": true, "net_moment_μB_per_formula_unit": 5.0, "magnetisation_T": 0.78, "site_moments_μB": {"Fe1": -3.78, "Fe2": 3.97, "O1": 0.33, "O2": 0.12, "O3": 0.24}, "list_of_orders": [{"order": "the ground state's order (spins opposed in none of the Fe2–Fe2 pairs at 2.94 Å, none at 3.05 Å, all of the Fe1–Fe2 pairs at 3.49 Å and all at 3.54 Å)", "energy_meV_per_magnetic_atom": -122}, {"order": "spins opposed in none of the Fe2–Fe2 pairs at 2.94 Å, none at 3.05 Å, all of the Fe1–Fe2 pairs at 3.49 Å and none at 3.54 Å", "energy_meV_per_magnetic_atom": -96}, {"order": "spins opposed in 2/3 of the Fe2–Fe2 pairs at 2.94 Å, 2/3 at 3.05 Å, 2/3 of the Fe1–Fe2 pairs at 3.49 Å and 2/3 at 3.54 Å", "energy_meV_per_magnetic_atom": -77}, {"order": "parallel spins", "energy_meV_per_magnetic_atom": 0}]}, "measured": ["Measured on ZnFe2O4 (spinel, Fd-3m): saturation magnetisation 0.197 T (film, nanostructure, sputtered, annealed 400 C in air, nanocrystalline, cation-disordered, field in plane).", "Measured on ZnFe2O4 (spinel, Fd-3m): saturation magnetisation 0.276 T (film, nanostructure, sputtered, annealed 300 C in air, nanocrystalline, cation-disordered, field in plane).", "Measured on ZnFe2O4 (cubic spinel, Fd-3m): saturation magnetisation 0.289 T (film, nanostructure, 298 K, as-sputtered in 27 mTorr O2, nanocrystalline, cation-disordered)."], "structure": {"cell": {"a": 5.965, "c": 14.586}, "sites": [["Zn", "3a", 0, 0, 0], ["Zn", "3a", 0, 0, 0.377], ["Fe", "3a", 0, 0, 0.6214], ["Fe", "9b", 0.1686, 0.8314, 0.8316], ["O", "3a", 0, 0, 0.2411], ["O", "3a", 0, 0, 0.7537], ["O", "9b", 0.1556, 0.8444, 0.0891], ["O", "9b", 0.1733, 0.8267, 0.5767]], "relaxed_in": "r²SCAN+U (U = 2.5 eV on Fe)", "starting_structure": "a calculated one from the Materials Project"}, "ground_state": {"method": "r²SCAN+U", "program": "dft", "energy_above_hull_meV_per_atom": 18}, "notes_on_the_results": {"notes": ["By their coarse meshes of k-points, the list's energies can be several meV off.", "The crystal lies 18 meV per atom above another structure of this formula, one from the Materials Project in space group Fd-3m.", "Spins are parallel out to 3.02 Å, and opposed in all of the Fe1–Fe2 pairs at 3.48 Å and in all at 3.53 Å.", "This is the lowest state found from ten collinear starts. The list's distances and energies, per Fe, are from rougher runs with fewer k-points, on the structure relaxed from parallel spins. With the two compared states relaxed and with the full k-points, this state lies 127 meV per Fe below parallel spins. The list leaves out further states, from −72 up."]}}